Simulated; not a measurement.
{"formula": "La3Cu4Sb4O2", "space_group": "I4/mmm", "property": "Mössbauer parameters", "of": {"nucleus": "121Sb"}, "method": {"name": "r²SCAN", "program": "dft", "known_error": "In our tests its isomer shifts missed 16 measured ones by 0.5 mm/s on average, and its quadrupole couplings missed 83 measured ones of various elements, three of them Sb's, by 10% in the median."}, "notes": ["The parameters are for atoms at rest. Velocities are for the γ ray of 37.13 keV. The coupling is eQVzz, for the ground level's tabulated quadrupole moment Q of −543 mb (Stone, IAEA, INDC(NDS)-0833, 2021). A site's number counts its element's sites in the structure's order.", "The isomer shift is against InSb, from the density at the nucleus by a straight line that is fitted to the measured shifts of 16 sites. In our tests that line put InSb itself at +0.47 mm/s, and not at zero. How well it ranks similar crystals hasn't been tested.", "Spin–orbit coupling is left out, which can move the gradients at and beside Sb. In our tests it moved some heavy elements' by next to nothing, and Bi's in Bi₂Se₃ by over half."], "values": {"sites": {"Sb1": {"isomer_shift_mm_per_s": 1.02, "quadrupole_coupling_mm_per_s": 2.31, "Vzz_1e21_V_per_m2": -5.27, "asymmetry": 0, "Vzz_axis": "along c"}, "Sb2": {"isomer_shift_mm_per_s": 0.67, "quadrupole_coupling_mm_per_s": -9.93, "Vzz_1e21_V_per_m2": 22.7, "asymmetry": 0, "Vzz_axis": "along c"}}, "mean_isomer_shift_mm_per_s": 0.84}, "structure": {"cell": {"a": 4.266, "c": 29.87}, "sites": [["La", "2a", 0, 0, 0], ["La", "4e", 0, 0, 0.288], ["Cu", "8g", 0, 0.5, 0.1], ["Sb", "4e", 0, 0, 0.1488], ["Sb", "4e", 0, 0, 0.4501], ["O", "4d", 0, 0.5, 0.25]], "relaxed_in": "r²SCAN", "starting_structure": "a calculated one from the Open Quantum Materials Database"}, "ground_state": {"method": "r²SCAN", "program": "dft", "energy_above_hull_meV_per_atom": 36, "magnetic_order": "none"}, "notes_on_the_results": {"notes": ["By Löwdin's projections, Sb1's valence shell holds 1.65 s and 4.06 p electrons, of which the p orbital along the axis of Vzz holds 1.37 electrons, and the two across it 1.34 each on average; Sb2's valence shell holds 1.62 s and 3.79 p electrons, of which the p orbital along the axis of Vzz holds 1.11 electrons, and the two across it 1.34 each on average. These counts move charge from anions to cations, so they compare only between sites with like neighbours, and to about 0.03 electron. In our tests such counts followed large changes of a gradient, but not always those of about 10%. In a few test crystals an s electron was worth about −19 mm/s of shift, and a p electron +1."]}, "run_times": {"this_property": ["r²SCAN single point with electric field gradients (13 atoms, 675 k-points): 11 s on 16 vCPUs (AMD EPYC).", "r²SCAN single point with electric field gradients (13 atoms, 324 k-points): 19 s on 4 vCPUs (AMD EPYC).", "r²SCAN single point (13 atoms, 324 k-points): 65 s on 4 vCPUs (Intel Xeon).", "Together these used 8.5 vCPU-minutes."]}}